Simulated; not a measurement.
{"series": "Mg adatoms at steps of Ni", "what_changes": "the step", "about": "These values are gathered from the members' own records, and the series may have further members that aren't given here. A pair of members is compared in the methods that have both. The methods disagree on it if two put it in opposite orders, each by more than any stated margin, and it's otherwise too close to tell if one is within that margin. Signs are counted likewise. A percentage is null where the mean size is within the margin. Agreement between methods doesn't show that they're right.", "quantities": [{"quantity": "barrier for hopping along the step's foot, in eV", "methods_and_checks": ["Plane-wave PAW in the DFT code. Sites and paths were searched on a learned potential that was corrected to each member's first method, and were converged in every semilocal one, while any hybrid's values are single points. The steps lie only four to six rows apart, and wider terraces weren't tried. That, the slab's thinness and its k-mesh can each move a small value by a large part of itself. A barrier for hopping is the highest saddle on the lowest route that was found from the adatom's lowest site to a copy of it, less that site's energy. Against 5 measured barriers along steps, r²SCAN+rVV10's median error is 35% (0.27 eV), and against 10 measured Ehrlich–Schwoebel barriers it is 0.15 eV (120% of their mean size), with 0.68 eV the worst. PBEsol's are 39% and 136%, and RPBE's 30% and 98%. Always guessing the median measured value would err by 18% and 0.05 eV (44%), so both miss our marks. It was noticed afterwards that one measured descent probably counts from a trap at the step's brink. Counted so, r²SCAN+rVV10's median error falls to 0.10 eV (85%), which still misses. Real steps have kinks, at which descent can be easier."], "members": [{"member": "a B step (with a triangular microfacet) of Ni(111)", "RPBE": 0.159, "r²SCAN+rVV10": 0.161}, {"member": "a close-packed step of Ni(100)", "RPBE": 0.195, "r²SCAN+rVV10": 0.249}, {"member": "an A step (with a square microfacet) of Ni(111)", "RPBE": 0.158, "r²SCAN+rVV10": 0.158}], "agreement": {"margin": 0.02, "r²SCAN+rVV10 against RPBE": {"on_each_member's_sign": {"agree": 3, "disagree": 0}, "on_each_pair's_order": {"agree": 2, "disagree": 0, "too_close_to_tell": 1}, "mean_difference": 0.0187, "mean_absolute_difference_as_percent_of_the_mean_size": 10.9, "mean_absolute_difference_in_changes_between_members_as_percent_of_their_mean_size": 145.9}}}, {"quantity": "Ehrlich–Schwoebel barrier, by a hop, in eV", "methods_and_checks": ["Plane-wave PAW in the DFT code. Sites and paths were searched on a learned potential that was corrected to each member's first method, and were converged in every semilocal one, while any hybrid's values are single points. The steps lie only four to six rows apart, and wider terraces weren't tried. That, the slab's thinness and its k-mesh can each move a small value by a large part of itself. An Ehrlich–Schwoebel barrier is the descent's saddle less that of the terrace's hop. Against 5 measured barriers along steps, r²SCAN+rVV10's median error is 35% (0.27 eV), and against 10 measured Ehrlich–Schwoebel barriers it is 0.15 eV (120% of their mean size), with 0.68 eV the worst. PBEsol's are 39% and 136%, and RPBE's 30% and 98%. Always guessing the median measured value would err by 18% and 0.05 eV (44%), so both miss our marks. It was noticed afterwards that one measured descent probably counts from a trap at the step's brink. Counted so, r²SCAN+rVV10's median error falls to 0.10 eV (85%), which still misses. Real steps have kinks, at which descent can be easier."], "members": [{"member": "a B step (with a triangular microfacet) of Ni(111)", "RPBE": 0.516}, {"member": "a close-packed step of Ni(100)", "RPBE": 0.331, "r²SCAN+rVV10": 0.631}, {"member": "an A step (with a square microfacet) of Ni(111)", "RPBE": 0.453, "r²SCAN+rVV10": 0.518}]}, {"quantity": "Ehrlich–Schwoebel barrier, by exchange, in eV", "methods_and_checks": ["Plane-wave PAW in the DFT code. Sites and paths were searched on a learned potential that was corrected to each member's first method, and were converged in every semilocal one, while any hybrid's values are single points. The steps lie only four to six rows apart, and wider terraces weren't tried. That, the slab's thinness and its k-mesh can each move a small value by a large part of itself. An Ehrlich–Schwoebel barrier is the descent's saddle less that of the terrace's hop. Against 5 measured barriers along steps, r²SCAN+rVV10's median error is 35% (0.27 eV), and against 10 measured Ehrlich–Schwoebel barriers it is 0.15 eV (120% of their mean size), with 0.68 eV the worst. PBEsol's are 39% and 136%, and RPBE's 30% and 98%. Always guessing the median measured value would err by 18% and 0.05 eV (44%), so both miss our marks. It was noticed afterwards that one measured descent probably counts from a trap at the step's brink. Counted so, r²SCAN+rVV10's median error falls to 0.10 eV (85%), which still misses. Real steps have kinks, at which descent can be easier."], "members": [{"member": "a B step (with a triangular microfacet) of Ni(111)", "RPBE": 0.501}, {"member": "a close-packed step of Ni(100)", "RPBE": 0.638, "r²SCAN+rVV10": 0.907}, {"member": "an A step (with a square microfacet) of Ni(111)", "RPBE": 0.714, "r²SCAN+rVV10": 0.893}]}, {"quantity": "energy at the step's foot, from the terrace, in eV", "methods_and_checks": ["Plane-wave PAW in the DFT code. Sites and paths were searched on a learned potential that was corrected to each member's first method, and were converged in every semilocal one, while any hybrid's values are single points. The steps lie only four to six rows apart, and wider terraces weren't tried. That, the slab's thinness and its k-mesh can each move a small value by a large part of itself. It is negative where the step's foot binds the adatom more strongly than the terrace does. It wasn't checked against measurements."], "members": [{"member": "a B step (with a triangular microfacet) of Ni(111)", "RPBE": -0.506}, {"member": "a close-packed step of Ni(100)", "RPBE": -0.451, "r²SCAN+rVV10": -0.385}, {"member": "an A step (with a square microfacet) of Ni(111)", "RPBE": -0.639, "r²SCAN+rVV10": -0.708}]}, {"quantity": "adsorption energy at the step's foot, in eV", "methods_and_checks": ["Plane-wave PAW in the DFT code. Sites and paths were searched on a learned potential that was corrected to each member's first method, and were converged in every semilocal one, while any hybrid's values are single points. The steps lie only four to six rows apart, and wider terraces weren't tried. That, the slab's thinness and its k-mesh can each move a small value by a large part of itself. An adsorption energy is from the clean slab and the free atom, and is negative where the atom binds. Against 26 measured adsorption energies of metal atoms, nearly all on metals, r²SCAN+rVV10's median error is 26% (0.53 eV; always guessing the measured median gives 15%), and it binds too strongly in 21. That misses our mark of 10%."], "members": [{"member": "a B step (with a triangular microfacet) of Ni(111)", "RPBE": -2.262, "r²SCAN+rVV10": -2.883}, {"member": "a close-packed step of Ni(100)", "RPBE": -2.402, "r²SCAN+rVV10": -3.066}, {"member": "an A step (with a square microfacet) of Ni(111)", "RPBE": -2.413, "r²SCAN+rVV10": -3.067}], "agreement": {"margin": 0.02, "r²SCAN+rVV10 against RPBE": {"on_each_member's_sign": {"agree": 3, "disagree": 0}, "on_each_pair's_order": {"agree": 2, "disagree": 0, "too_close_to_tell": 1}, "mean_difference": -0.646, "mean_absolute_difference_as_percent_of_the_mean_size": 27.4, "mean_absolute_difference_in_changes_between_members_as_percent_of_their_mean_size": 28.5}}}]}